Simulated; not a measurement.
{"formula": "LaPdAl3", "space_group": "Pnma", "property": "electric field gradients and quadrupole couplings", "method": {"name": "r²SCAN", "program": "our DFT code", "known_error": "In our tests on 74 crystals, 83 quadrupole couplings of various elements lay typically 10% from the measured ones, and within 25% four times in five, though small ones can be far off."}, "notes": ["The gradients are for atoms at rest. Vzz is the tensor's principal value of largest size. A coupling is the size of eQVzz/h, for the isotope's tabulated quadrupole moment Q (Stone, IAEA, INDC(NDS)-0833, 2021). A site's number counts its element's sites in the structure's order.", "The gradient at Pd is what is left of large parts that cancel. In our repeats of gradients over 0.3 × 10²¹ V/m² that passed our other checks, our DFT code's and VASP's sizes differed by over a quarter at 3 of 36 sites of Pd and 12 of 55 of Pt."], "caution": "Some of these results are doubtful; see the notes after them.", "values": {"sites": {"La": {"Vzz_1e21_V_per_m2": 9.43, "asymmetry": 0.75, "isotope": "139La", "quadrupole_coupling_size_MHz": 47.0, "highest_NQR_line_MHz": 9.47}, "Pd": {"Vzz_1e21_V_per_m2": -1.6, "asymmetry": 0.33, "isotope": "105Pd", "quadrupole_coupling_size_MHz": 25.6, "highest_NQR_line_MHz": 7.53}, "Al1": {"Vzz_1e21_V_per_m2": 1.73, "asymmetry": 0.54, "Vzz_axis": "at 47° to its shortest bond (to Pd)", "isotope": "27Al", "quadrupole_coupling_size_MHz": 6.15, "highest_NQR_line_MHz": 1.76}, "Al2": {"Vzz_1e21_V_per_m2": 2.06, "asymmetry": 0.64, "Vzz_axis": "at 86° to its shortest bond (to Pd)", "isotope": "27Al", "quadrupole_coupling_size_MHz": 7.31, "highest_NQR_line_MHz": 2.05}, "Al3": {"Vzz_1e21_V_per_m2": -3.37, "asymmetry": 0.9, "Vzz_axis": "towards a neighbouring Pd", "isotope": "27Al", "quadrupole_coupling_size_MHz": 11.9, "highest_NQR_line_MHz": 3.21}}}, "structure": {"cell": {"a": 8.466, "b": 4.294, "c": 11.108}, "sites": [["La", "4c", 0.1825, 0.25, 0.0132], ["Pd", "4c", 0.0989, 0.25, 0.3557], ["Al", "4c", 0.0591, 0.25, 0.5871], ["Al", "4c", 0.3588, 0.25, 0.7226], ["Al", "4c", 0.3788, 0.25, 0.2853]], "relaxed_in": "r²SCAN", "starting_structure": "a guess, made by putting other elements into a known structure and scaling its cell"}, "ground_state": {"method": "r²SCAN", "program": "our DFT code", "energy_above_hull_meV_per_atom": 47, "magnetic_order": "none"}, "notes_on_the_results": {"notes": ["By Löwdin's projections, Al1's p orbital along the axis of Vzz holds 0.66 electrons, and the two across it 0.76 each on average; Al2's p orbital along the axis of Vzz holds 0.67 electrons, and the two across it 0.78 each on average; Al3's p orbital along the axis of Vzz holds 0.82 electrons, and the two across it 0.66 each on average. These counts move charge from anions to cations, so they compare only between sites with like neighbours, and to about 0.03 electron. In our tests an imbalance of under 0.2 electron followed the gradient poorly.", "At La and Pd, a coarser mesh of k-points may change the gradient by up to a quarter, or by 0.04 × 10²¹ V/m² where it is small.", "Where the asymmetry is near 1, Vzz's sign and axis say little.", "The remaining notes are on the crystal's structure and ground state.", "The crystal lies 47 meV per atom above another structure of this formula, one from Alexandria in space group I4mm."]}, "run_times": {"this_property": ["Our DFT code, r²SCAN single point with electric field gradients, 2 runs (20 atoms): 14 s (240 k-points) and 28 s (520 k-points) on 16 vCPUs (Intel Xeon).", "Our DFT code, r²SCAN single point (20 atoms, 240 k-points): 24 s on 16 vCPUs (Intel Xeon).", "Together these used 18 vCPU-minutes."]}}